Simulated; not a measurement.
{"formula": "CrNi7", "space_group": "P-6m2", "property": "orbital make-up of the electronic states", "method": {"name": "r²SCAN, with Löwdin's projections of the states", "program": "our DFT code", "known_error": "In our tests on 61 crystals, our DFT code and VASP agreed within 0.05 eV on a centre and 1 point on a share nine times in ten, but another choice of orbitals often changes a share by 10 to 60% of itself, and typically moves a centre by 0.1 eV, or by 0.3 for an early metal's d and 0.7 for a metal's p."}, "notes": ["Our DFT code projects the states on free atoms' orbitals, made orthogonal by Löwdin's method, and our own script averages over energy, so counts and shares are approximate.", "A shell's centre is the mean energy of the middle 80% of its filled states, over all its element's atoms, and its marks are the means around their 10% and 90% points. Its count includes its share of the bonds, so a formally empty shell has one too.", "Energies are from the Fermi level, and states are counted down to −12 eV, or −17 for Cr 3d. A shell may have gaps between its marks, so its centre is a mean and needn't be a level. Weight in a distant band can pull a mark far out, and the centre too.", "Densities of states are of both spins, and are converged to about 5%, except beside narrow peaks and in dips. Those at the Fermi level are averaged over about 0.1 eV, so beside a steep edge they take in its tail.", "The rest of the states lies in shells that aren't named, such as most elements' outer s, or in no orbital, as between the atoms. Most metals' empty p shells aren't projected on, so their neighbours' counts and shares take in part of that weight.", "The remaining notes are on the crystal's structure and ground state.", "r²SCAN puts the magnetic metals Cr, Fe and Co too low in energy beside many of their compounds, so one that has been made can seem unstable, most of all where that element is among its competing phases.", "r²SCAN can give a metal moments that are too large, or that the real one lacks, and can choose the wrong order."], "caution": "The crystal's structure or ground state is in some doubt; see the notes after the results.", "values": {"filled_shells": {"Cr 3d": {"electrons_per_atom": 5.2, "centre_eV": -2.0, "lower_mark_eV": -4.6, "upper_mark_eV": -0.3}, "Ni 3d": {"electrons_per_atom": 8.8, "centre_eV": -2.33, "lower_mark_eV": -4.2, "upper_mark_eV": -0.7}}, "states_at_the_fermi_level_per_eV_per_atom": 1.33, "mean_states_per_eV_per_atom_in_ranges_from_the_fermi_level": {"−1.5 to 0 eV": 1.77, "−0.3 to 0 eV": 1.3, "0 to 0.3 eV": 1.34, "0 to 1.5 eV": 0.65}, "shares_at_the_fermi_level_percent": {"Ni 3d": 82, "Cr 3d": 13, "the rest": 5}, "states_at_the_fermi_level_per_eV_per_atom_of_its_element": {"Cr 3d": 1.35, "Ni 3d": 1.26}}, "structure": {"cell": {"a": 4.973, "c": 4.057}, "sites": [["Cr", "1a", 0, 0, 0], ["Ni", "1d", "1/3", "2/3", 0.5], ["Ni", "3j", 0.4987, 0.5013, 0], ["Ni", "3k", 0.8292, 0.1708, 0.5]], "relaxed_in": "r²SCAN", "starting_structure": "a calculated one from the Alexandria database"}, "ground_state": {"method": "r²SCAN", "program": "our DFT code", "energy_above_hull_meV_per_atom": 58, "magnetic_order": "ferromagnetic"}, "notes_on_the_results": {"notes": ["Within 1.5 eV of the Fermi level the density of states, per eV and atom and averaged over about 0.1 eV, is highest (2.55) at −1.20 eV. Within 1.5 eV of the Fermi level it is lowest (0.31) at +1.10 eV.", "The remaining notes are on the crystal's structure and ground state.", "Another structure of this formula, one from Alexandria in space group Fm-3m, lies 21 meV per atom below the crystal."]}, "run_times": {"this_property": ["Our DFT code, r²SCAN single point with density of states (8 atoms, 576 k-points, 3,600-point k-mesh for the density of states, spin-polarised): 73 s on 16 vCPUs (Intel Xeon)."]}}